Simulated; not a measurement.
{"formula": "MgCu2Zn", "space_group": "Fm-3m", "property": "relaxed structure and formation energy", "method": {"name": "r²SCAN", "program": "dft", "known_error": "On alloys and other crystals with few anions or none in our tests, it missed measured formation enthalpies by 0.05 eV per atom and volumes by 1.5% on average. Its competing phases and elements may have used any of our builds. Put on one zero, their energies agreed within 0.13 meV per atom in nine of ten, but about one magnetic run in fifty ended in another state."}, "notes": ["A learned potential took the relaxation's first steps, and DFT finished it. No distortion of lower symmetry was looked for, except any that an order of spins or orbitals brings, so the crystal may be unstable against one.", "The hull is built from a list of measured and predicted phases of these elements, in the same method. Most of those were relaxed by a learned potential and then loosely by DFT, which in a few left the potential's cell as it was.", "In our tests the cohesive energies of 22 transition metals missed by 0.4 eV per atom on average, and a compound carries its elements' errors in proportion.", "The states at the Fermi level are averaged over about 0.1 eV.", "The formation energy is relative to hcp Mg, fcc Cu and hcp Zn.", "Our list of phases has no other structure of this formula, so none was compared."], "caution": "Some of these results are doubtful; see the notes after them.", "structure": {"cell": {"a": 6.004}, "sites": [["Mg", "4a", 0, 0, 0], ["Cu", "8c", 0.25, 0.25, 0.25], ["Zn", "4b", 0.5, 0.5, 0.5]], "relaxed_in": "r²SCAN", "before_relaxation": {"source": "a calculated one from the Alexandria database", "space_group": "Pmmn", "origin_choice": 2, "cell": {"a": 4.332, "b": 5.443, "c": 4.853}, "sites": [["Mg", "2a", 0.25, 0.25, 0.1563], ["Cu", "4e", 0.25, 0.0049, 0.657], ["Zn", "2b", 0.25, 0.75, 0.2106]]}}, "values": {"formation_energy_eV_per_atom": -0.093, "energy_above_hull_meV_per_atom": 69, "cohesive_energy_eV_per_atom": 2.84, "band_gap_eV": 0.0, "states_at_fermi_level_per_eV_per_atom": 0.26, "unenhanced_sommerfeld_coefficient_mJ_per_K2_per_mol_of_atoms": 0.61, "density_g_per_cm3": 6.65, "volume_Å3_per_atom": 13.53, "magnetic_order": "none", "dimensions_of_bonding": 3, "is_polar": false, "nearest_neighbours_Å": {"Cu–Zn": 2.6, "Mg–Cu": 2.6}, "neighbours": {"Mg": "8 Cu at 2.60 Å and 6 Zn at 3.00 Å", "Cu": "4 Mg at 2.60 Å, 4 Zn at 2.60 Å and 6 Cu at 3.00 Å", "Zn": "8 Cu at 2.60 Å and 6 Mg at 3.00 Å"}, "lowest_mixture_of_other_formulas": [{"formula": "Mg2Cu3Zn", "space_group": "P6_3/mmc", "share_of_atoms": 0.375, "formation_energy_eV_per_atom": -0.173, "structure_is_from": "Alexandria"}, {"formula": "MgCuZn", "space_group": "Imma", "share_of_atoms": 0.375, "formation_energy_eV_per_atom": -0.208, "structure_is_from": "the Materials Project"}, {"formula": "Cu3Zn", "space_group": "Pm-3m", "share_of_atoms": 0.25, "formation_energy_eV_per_atom": -0.076, "structure_is_by_analogy": true}], "energy_above_that_mixture_meV_per_atom": 69}, "notes_on_the_results": {"notes": ["The crystal's relaxation moved far from the starting structure.", "The crystal's relaxation began in space group Pmmn with 8 atoms in the primitive cell, and ended within 0.03 Å of the higher symmetry of space group Fm-3m.", "The relaxed crystal is itself among the listed phases, one built by analogy with a form of MgAu₂Zn.", "No lower state came from starting with parallel spins."]}, "run_times": {"relaxation_and_ground_state": ["The learned potential PET-MAD, first guess at the structure, which DFT may not use (8 atoms): 16 s on 4 vCPUs (AMD EPYC).", "r²SCAN single point, 9 runs: from 7 s (4 atoms, 600 k-points, light settings) to 22 s (8 atoms, 810 k-points) on 4 vCPUs (Intel Xeon), summing to 1.9 min.", "r²SCAN relaxation, 3 runs: from 8 s (8 atoms, 810 k-points, 6 steps) to 24 s (8 atoms, 360 k-points, 14 steps) on 16 vCPUs (Intel Xeon), summing to 43 s.", "r²SCAN relaxation, 2 runs: 11 s (4 atoms, 9×9×9 k-mesh, 5 steps) and 27 s (8 atoms, 384 k-points, 6 steps) on 4 vCPUs (Intel Xeon).", "r²SCAN single point with band energies (4 atoms, 9×9×9 k-mesh, bands at 349 k-points): 12 s on 4 vCPUs (Intel Xeon).", "Together these used 23 vCPU-minutes."]}}